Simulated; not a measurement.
{"formula": "Li2Al2CrSbO8", "space_group": "Cm", "property": "refractive index and optical absorption", "method": {"name": "r²SCAN+U by independent particles, moved to HSE06's gap, without excitons, local fields, phonons or spin–orbit coupling", "program": "dft", "known_error": "We have no test on magnets, and in our tests on 54 other crystals with direct gaps over 1.2 eV, it missed the refractive index measured below the gap by 3% on average."}, "notes": ["In a magnet one shift for all transitions is crude, and those within an ion's own shell, which colour many such crystals, are missing. If p, d or f levels of Sb form a band edge, spin–orbit coupling mixes them, which can brighten a weak or forbidden transition, though not one that parity forbids, and can shrink the spread between polarisations.", "The onsets share the error of HSE06's gap. In our tests on 44 magnetic insulators of 3d metals, HSE06 missed the measured gap, mostly an edge of absorption, by 0.7 eV on average, and was usually too wide.", "The remaining notes are on the crystal's structure and ground state.", "In our tests on oxides, the gap in r²SCAN with a U missed measured ones by 0.5 eV on average, and was about as often too wide as too narrow.", "r²SCAN+U can choose the wrong magnetic order, or give one to a crystal that really has none."], "structure": {"cell": {"a": 9.923, "b": 5.726, "c": 9.446, "beta": 90.2}, "sites": [["Li", "2a", 0, 0, 0], ["Li", "2a", 0.0045, 0, 0.4954], ["Li", "2a", 0.3341, 0, 0.4135], ["Li", "2a", 0.6694, 0, 0.9189], ["Al", "2a", 0.1719, 0, 0.7236], ["Al", "2a", 0.8311, 0, 0.2243], ["Al", "4b", 0.0857, 0.2547, 0.2242], ["Cr", "4b", 0.4179, 0.2439, 0.7237], ["Sb", "2a", 0.3331, 0, 0.9994], ["Sb", "2a", 0.6694, 0, 0.494], ["O", "2a", 0.0013, 0, 0.3074], ["O", "2a", 0.0116, 0, 0.8152], ["O", "2a", 0.1643, 0, 0.1109], ["O", "2a", 0.3264, 0, 0.6184], ["O", "2a", 0.486, 0, 0.8568], ["O", "2a", 0.5185, 0, 0.3493], ["O", "2a", 0.667, 0, 0.125], ["O", "2a", 0.8404, 0, 0.6019], ["O", "4b", 0.0883, 0.2445, 0.6067], ["O", "4b", 0.2426, 0.2758, 0.3477], ["O", "4b", 0.2589, 0.2236, 0.8518], ["O", "4b", 0.4183, 0.2542, 0.1113]], "relaxed_in": "r²SCAN+U (U = 1 eV on Cr)", "starting_structure": "a calculated one from the Materials Project"}, "values": {"refractive_index_at_long_wavelengths": 1.84, "electronic_permittivity": 3.39, "refractive_index_at_589_nm": 1.87, "refractive_index_at_589_nm_by_polarisation": {"at 18° from a": 1.85, "at 18° from c": 1.87, "along b": 1.88}, "birefringence_at_long_wavelengths": 0.021, "birefringence_at_589_nm": 0.023, "abbe_number": 45, "onset_of_direct_absorption_at_1_per_μm_eV": 4.77, "onset_above_band_gap_eV": 0.46, "onset_of_direct_absorption_at_10_per_μm_eV": 6.07, "direct_absorption_at_589_nm_per_μm": 0, "efficiency_of_an_ideal_solar_cell_0.5_μm_thick_by_direct_absorption_percent": 0.0}, "ground_state": {"method": "r²SCAN+U", "program": "dft", "energy_above_hull_meV_per_atom": 0, "magnetic_order": "antiferromagnetic"}, "notes_on_the_results": {"notes": ["Every transition is moved up by 1.28 eV, which makes the least direct gap 4.52 eV, as in HSE06. The band gap in HSE06 is 4.31 eV, and without phonons nothing is absorbed between the two.", "The transition across r²SCAN+U's least direct gap is forbidden or nearly so: its Kane energy 2|p|²/m is under 0.01 eV. The first transition at that point whose mean Kane energy is 1 eV or more lies 1.24 eV higher.", "Some polarisation reaches 1 per μm at 4.74 eV, and at 4.92 eV all of them do, a spread of 0.18 eV. The first polarisation lies at 16° from a and the last at 14° from c, 87° apart.", "Up to 12 eV, the mean ε₂, smoothed by 0.1 eV, has a peak of 3.1 at 7.2 eV."]}, "run_times": {"this_property": ["HSE06 single point with band energies (56 atoms, 12 k-points, bands at 4 k-points, spin-polarised): 78 s on 32 vCPUs (AMD EPYC).", "r²SCAN+U single point with independent-particle optics (56 atoms, 96 k-points, 330 bands, k·p interpolation between the k-points, spin-polarised): 10 min on 16 vCPUs (Intel Xeon).", "r²SCAN+U single point with independent-particle optics (56 atoms, 96 k-points, 1 k-point for the optics, 98 empty bands, spin-polarised): 2.8 min on 16 vCPUs (AMD EPYC).", "Together these used 4.2 vCPU-hours."]}}